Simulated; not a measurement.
{"formula": "BaAgCrSe3", "space_group": "P2_1/m", "property": "altermagnetism and spin splitting", "method": {"name": "r²SCAN", "program": "dft", "known_error": "Its classing of a given order agreed with a second analysis for all 137 antiferromagnets in our tests, so it is as sure as the calculated order and structure."}, "notes": ["These values belong to the calculated collinear order, which may well not be the real one, and another order would have others.", "The remaining notes are on the crystal's structure and ground state.", "r²SCAN can choose the wrong magnetic order, or give one to a crystal that really has none."], "caution": "The crystal's structure or ground state is in some doubt; see the notes after the results.", "structure": {"cell": {"a": 7.901, "b": 4.066, "c": 9.537, "beta": 108.36}, "sites": [["Ag", "2e", 0.0837, 0.25, 0.0969], ["Ba", "2e", 0.2321, 0.25, 0.7718], ["Cr", "2e", 0.672, 0.25, 0.6456], ["Se", "2e", 0.1173, 0.25, 0.3773], ["Se", "2e", 0.5412, 0.25, 0.3702], ["Se", "2e", 0.7127, 0.25, 0.9387]], "relaxed_in": "r²SCAN", "starting_structure": "a calculated one from the Open Quantum Materials Database"}, "values": {"is_altermagnet": false, "largest_spin_moment_within_a_sphere_μB": 2.99}, "ground_state": {"method": "r²SCAN", "program": "dft", "energy_above_hull_meV_per_atom": 52, "magnetic_order": "antiferromagnetic", "kind_of_order_is_decided_in_this_method": false}, "notes_on_the_results": {"notes": ["In the calculated order, spins are parallel out to 6.90 Å, and opposed in all of the Cr–Cr pairs at 6.91 Å and in all at 7.39 Å. The real crystal's pattern can be another.", "It isn't an altermagnet, since a translation takes one spin's atoms to the other's, which makes the two spins' bands the same at every k-point. None of the orders that were searched is one.", "The remaining notes are on the crystal's structure and ground state.", "The magnetic order is undecided, since the lowest states are too close to rank with confidence.", "The gap depends on the order: in r²SCAN and on the same k-points, another state, with a net moment of 3.0 μB per formula unit, has a gap that is 0.11 eV narrower.", "Without a U, the gap in r²SCAN of a compound with moments on an open d shell can be several times too narrow."]}}